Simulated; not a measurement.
{"series": "Core levels of the products of the adsorption of COS on the close-packed faces of bare metals", "what_changes": "the metal", "about": "These values are gathered from the members' own records, and the series may have further members that aren't given here. A pair of members is compared in the methods that have both. The methods disagree on it if two put it in opposite orders, each by more than any stated margin, and it's otherwise too close to tell if one is within that margin. Signs are counted likewise. A percentage is null where the mean size is within the margin. Agreement between methods doesn't show that they're right.", "quantities": [{"quantity": "S 2p3/2 binding energy from the Fermi level, in eV", "methods_and_checks": ["Plane-wave PAW DFT in VASP 6.6.1, as the difference of total energies with and without a core hole, corrected on a surface for the hole's periodic images. Each functional takes the same structure, which r²SCAN+rVV10 in our DFT code relaxed, mostly from a learned potential's proposal. Each element's binding energies are tied to one measured line, so the functionals' agreement on their size shows little, and it's their changes between members that test them. The runs have a frozen core, and on our test molecules r²SCAN's 2p shifts of Al, Si, P and S were on average 6 to 7% larger than all-electron PySCF's, by up to 0.6 eV, and some metals' were off by as large a share or more. A small shift whose initial- and final-state parts nearly cancel can be off by a larger one. A member with unlike atoms of an element gives the sort that its note names. Unless the quantity names an element, that atom can be of another element from one member to the next, as the one that binds comes first. Outside metals each face has its own zero, its vacuum level, so a change of binding energy between faces includes that of their potentials, and spectra wouldn't show it as it stands. Members can differ in their site and coverage, and their own records have the known errors."], "members": [{"member": "bare Co(0001)", "note": "2p3/2 of S, bonded to 3 Co of the surface; its sort is unchecked against measurements", "r²SCAN": 160.85, "RPBE": 161.02, "PBEsol": 161.14}, {"member": "bare Cu(111)", "note": "2p3/2 of S, bonded to 3 Cu of the surface; its sort is unchecked against measurements", "r²SCAN": 160.59, "RPBE": 160.73, "PBEsol": 160.84}, {"member": "bare Mo(110)", "note": "2p3/2 of S, bonded to 4 Mo of the surface; its sort is unchecked against measurements", "r²SCAN": 161.61, "RPBE": 161.7, "PBEsol": 161.8}, {"member": "bare Ru(0001)", "note": "2p3/2 of S, bonded to 3 Ru of the surface; its sort is unchecked against measurements", "r²SCAN": 161.49, "RPBE": 161.59, "PBEsol": 161.68}, {"member": "bare Rh(111)", "note": "2p3/2 of S, bonded to 3 Rh of the surface; its sort is unchecked against measurements", "r²SCAN": 161.55, "RPBE": 161.66, "PBEsol": 161.76}, {"member": "bare W(110)", "note": "2p3/2 of S, bonded to 4 W of the surface; its sort is unchecked against measurements", "r²SCAN": 161.86, "RPBE": 161.96, "PBEsol": 162.05}, {"member": "bare Ir(111)", "note": "2p3/2 of S, bonded to 3 Ir of the surface; its sort is unchecked against measurements", "r²SCAN": 161.98, "RPBE": 162.07, "PBEsol": 162.17}], "agreement": {"margin": 0.1, "all methods": {"on_each_member's_sign": {"agree": 7, "disagree": 0}, "on_each_pair's_order": {"agree": 19, "disagree": 0, "too_close_to_tell": 2}}, "RPBE against r²SCAN": {"on_each_member's_sign": {"agree": 7, "disagree": 0}, "on_each_pair's_order": {"agree": 19, "disagree": 0, "too_close_to_tell": 2}, "mean_difference": 0.114, "mean_absolute_difference_as_percent_of_the_mean_size": 0.1, "mean_absolute_difference_in_changes_between_members_as_percent_of_their_mean_size": 5.5}, "PBEsol against r²SCAN": {"on_each_member's_sign": {"agree": 7, "disagree": 0}, "on_each_pair's_order": {"agree": 19, "disagree": 0, "too_close_to_tell": 2}, "mean_difference": 0.216, "mean_absolute_difference_as_percent_of_the_mean_size": 0.1, "mean_absolute_difference_in_changes_between_members_as_percent_of_their_mean_size": 7.0}}}, {"quantity": "shift from free COS's S bonded to C, in eV", "methods_and_checks": ["Plane-wave PAW DFT in VASP 6.6.1, as the difference of total energies with and without a core hole, corrected on a surface for the hole's periodic images. Each functional takes the same structure, which r²SCAN+rVV10 in our DFT code relaxed, mostly from a learned potential's proposal. Each element's binding energies are tied to one measured line, so the functionals' agreement on their size shows little, and it's their changes between members that test them. The runs have a frozen core, and on our test molecules r²SCAN's 2p shifts of Al, Si, P and S were on average 6 to 7% larger than all-electron PySCF's, by up to 0.6 eV, and some metals' were off by as large a share or more. A small shift whose initial- and final-state parts nearly cancel can be off by a larger one. A member with unlike atoms of an element gives the sort that its note names. Unless the quantity names an element, that atom can be of another element from one member to the next, as the one that binds comes first. Outside metals each face has its own zero, its vacuum level, so a change of binding energy between faces includes that of their potentials, and spectra wouldn't show it as it stands. Members can differ in their site and coverage, and their own records have the known errors."], "members": [{"member": "bare Co(0001)", "note": "2p3/2 of S, bonded to 3 Co of the surface; counted from free COS's S bonded to C; its sort is unchecked against measurements", "r²SCAN": -4.82, "RPBE": -4.77, "PBEsol": -4.46}, {"member": "bare Cu(111)", "note": "2p3/2 of S, bonded to 3 Cu of the surface; counted from free COS's S bonded to C; its sort is unchecked against measurements", "r²SCAN": -5.25, "RPBE": -5.24, "PBEsol": -4.94}, {"member": "bare Mo(110)", "note": "2p3/2 of S, bonded to 4 Mo of the surface; counted from free COS's S bonded to C; its sort is unchecked against measurements", "r²SCAN": -4.45, "RPBE": -4.43, "PBEsol": -4.16}, {"member": "bare Ru(0001)", "note": "2p3/2 of S, bonded to 3 Ru of the surface; counted from free COS's S bonded to C; its sort is unchecked against measurements", "r²SCAN": -4.15, "RPBE": -4.12, "PBEsol": -3.84}, {"member": "bare Rh(111)", "note": "2p3/2 of S, bonded to 3 Rh of the surface; counted from free COS's S bonded to C; its sort is unchecked against measurements", "r²SCAN": -4.01, "RPBE": -3.95, "PBEsol": -3.65}, {"member": "bare W(110)", "note": "2p3/2 of S, bonded to 4 W of the surface; counted from free COS's S bonded to C; its sort is unchecked against measurements", "r²SCAN": -3.91, "RPBE": -3.93, "PBEsol": -3.74}, {"member": "bare Ir(111)", "note": "2p3/2 of S, bonded to 3 Ir of the surface; counted from free COS's S bonded to C; its sort is unchecked against measurements", "r²SCAN": -3.14, "RPBE": -3.15, "PBEsol": -2.89}], "agreement": {"margin": 0.1, "all methods": {"on_each_member's_sign": {"agree": 7, "disagree": 0}, "on_each_pair's_order": {"agree": 19, "disagree": 0, "too_close_to_tell": 2}}, "RPBE against r²SCAN": {"on_each_member's_sign": {"agree": 7, "disagree": 0}, "on_each_pair's_order": {"agree": 20, "disagree": 0, "too_close_to_tell": 1}, "mean_difference": 0.02, "mean_absolute_difference_as_percent_of_the_mean_size": 0.7, "mean_absolute_difference_in_changes_between_members_as_percent_of_their_mean_size": 4.4}, "PBEsol against r²SCAN": {"on_each_member's_sign": {"agree": 7, "disagree": 0}, "on_each_pair's_order": {"agree": 19, "disagree": 0, "too_close_to_tell": 2}, "mean_difference": 0.293, "mean_absolute_difference_as_percent_of_the_mean_size": 6.9, "mean_absolute_difference_in_changes_between_members_as_percent_of_their_mean_size": 9.4}}}, {"quantity": "C 1s binding energy from the Fermi level, in eV", "methods_and_checks": ["Plane-wave PAW DFT in VASP 6.6.1, as the difference of total energies with and without a core hole, corrected on a surface for the hole's periodic images. Each functional takes the same structure, which r²SCAN+rVV10 in our DFT code relaxed, mostly from a learned potential's proposal. Each element's binding energies are tied to one measured line, so the functionals' agreement on their size shows little, and it's their changes between members that test them. The runs have a frozen core, and on our test molecules r²SCAN's 2p shifts of Al, Si, P and S were on average 6 to 7% larger than all-electron PySCF's, by up to 0.6 eV, and some metals' were off by as large a share or more. A small shift whose initial- and final-state parts nearly cancel can be off by a larger one. A member with unlike atoms of an element gives the sort that its note names. Unless the quantity names an element, that atom can be of another element from one member to the next, as the one that binds comes first. Outside metals each face has its own zero, its vacuum level, so a change of binding energy between faces includes that of their potentials, and spectra wouldn't show it as it stands. Members can differ in their site and coverage, and their own records have the known errors."], "members": [{"member": "bare Co(0001)", "note": "1s of C in CO, bonded to O, and to 3 Co of the surface; its sort is unchecked against measurements", "r²SCAN": 285.22, "RPBE": 285.13, "PBEsol": 285.32}, {"member": "bare Cu(111)", "note": "1s of C in CO, bonded to O, and to 3 Cu of the surface; its sort is unchecked against measurements", "r²SCAN": 285.67, "RPBE": 285.57, "PBEsol": 285.8}, {"member": "bare Mo(110)", "note": "1s of C in CO, bonded to O, and to 3 Mo of the surface; its sort is unchecked against measurements", "r²SCAN": 284.7, "RPBE": 284.7, "PBEsol": 284.92}, {"member": "bare Ru(0001)", "note": "1s of C in CO, bonded to O, and to Ru of the surface; its sort is unchecked against measurements", "r²SCAN": 285.59, "RPBE": 285.44, "PBEsol": 285.64}, {"member": "bare Rh(111)", "note": "1s of C in CO, bonded to O, and to 3 Rh of the surface; its sort is unchecked against measurements", "r²SCAN": 285.22, "RPBE": 285.19, "PBEsol": 285.38}, {"member": "bare W(110)", "note": "1s of C in CO, bonded to O, and to 3 W of the surface; its sort is unchecked against measurements", "r²SCAN": 284.59, "RPBE": 284.62, "PBEsol": 284.84}, {"member": "bare Ir(111)", "note": "1s of C in CO, bonded to O, and to Ir of the surface; its sort is unchecked against measurements", "r²SCAN": 286.13, "RPBE": 285.95, "PBEsol": 286.15}], "agreement": {"margin": 0.1, "all methods": {"on_each_member's_sign": {"agree": 7, "disagree": 0}, "on_each_pair's_order": {"agree": 18, "disagree": 0, "too_close_to_tell": 3}}, "RPBE against r²SCAN": {"on_each_member's_sign": {"agree": 7, "disagree": 0}, "on_each_pair's_order": {"agree": 18, "disagree": 0, "too_close_to_tell": 3}, "mean_difference": -0.0743, "mean_absolute_difference_as_percent_of_the_mean_size": 0.0, "mean_absolute_difference_in_changes_between_members_as_percent_of_their_mean_size": 14.4}, "PBEsol against r²SCAN": {"on_each_member's_sign": {"agree": 7, "disagree": 0}, "on_each_pair's_order": {"agree": 18, "disagree": 0, "too_close_to_tell": 3}, "mean_difference": 0.133, "mean_absolute_difference_as_percent_of_the_mean_size": 0.0, "mean_absolute_difference_in_changes_between_members_as_percent_of_their_mean_size": 15.7}}}, {"quantity": "shift from free COS's C bonded to O and S, in eV", "methods_and_checks": ["Plane-wave PAW DFT in VASP 6.6.1, as the difference of total energies with and without a core hole, corrected on a surface for the hole's periodic images. Each functional takes the same structure, which r²SCAN+rVV10 in our DFT code relaxed, mostly from a learned potential's proposal. Each element's binding energies are tied to one measured line, so the functionals' agreement on their size shows little, and it's their changes between members that test them. The runs have a frozen core, and on our test molecules r²SCAN's 2p shifts of Al, Si, P and S were on average 6 to 7% larger than all-electron PySCF's, by up to 0.6 eV, and some metals' were off by as large a share or more. A small shift whose initial- and final-state parts nearly cancel can be off by a larger one. A member with unlike atoms of an element gives the sort that its note names. Unless the quantity names an element, that atom can be of another element from one member to the next, as the one that binds comes first. Outside metals each face has its own zero, its vacuum level, so a change of binding energy between faces includes that of their potentials, and spectra wouldn't show it as it stands. Members can differ in their site and coverage, and their own records have the known errors."], "members": [{"member": "bare Co(0001)", "note": "1s of C in CO, bonded to O, and to 3 Co of the surface; counted from free COS's C bonded to O and S; its sort is unchecked against measurements", "r²SCAN": -5.16, "RPBE": -5.12, "PBEsol": -4.81}, {"member": "bare Cu(111)", "note": "1s of C in CO, bonded to O, and to 3 Cu of the surface; counted from free COS's C bonded to O and S; its sort is unchecked against measurements", "r²SCAN": -4.88, "RPBE": -4.85, "PBEsol": -4.51}, {"member": "bare Mo(110)", "note": "1s of C in CO, bonded to O, and to 3 Mo of the surface; counted from free COS's C bonded to O and S; its sort is unchecked against measurements", "r²SCAN": -6.07, "RPBE": -5.89, "PBEsol": -5.57}, {"member": "bare Ru(0001)", "note": "1s of C in CO, bonded to O, and to Ru of the surface; counted from free COS's C bonded to O and S; its sort is unchecked against measurements", "r²SCAN": -4.76, "RPBE": -4.72, "PBEsol": -4.41}, {"member": "bare Rh(111)", "note": "1s of C in CO, bonded to O, and to 3 Rh of the surface; counted from free COS's C bonded to O and S; its sort is unchecked against measurements", "r²SCAN": -5.04, "RPBE": -4.87, "PBEsol": -4.57}, {"member": "bare W(110)", "note": "1s of C in CO, bonded to O, and to 3 W of the surface; counted from free COS's C bonded to O and S; its sort is unchecked against measurements", "r²SCAN": -5.9, "RPBE": -5.73, "PBEsol": -5.47}, {"member": "bare Ir(111)", "note": "1s of C in CO, bonded to O, and to Ir of the surface; counted from free COS's C bonded to O and S; its sort is unchecked against measurements", "r²SCAN": -3.7, "RPBE": -3.73, "PBEsol": -3.44}], "agreement": {"margin": 0.1, "all methods": {"on_each_member's_sign": {"agree": 7, "disagree": 0}, "on_each_pair's_order": {"agree": 18, "disagree": 0, "too_close_to_tell": 3}}, "RPBE against r²SCAN": {"on_each_member's_sign": {"agree": 7, "disagree": 0}, "on_each_pair's_order": {"agree": 20, "disagree": 0, "too_close_to_tell": 1}, "mean_difference": 0.0857, "mean_absolute_difference_as_percent_of_the_mean_size": 1.9, "mean_absolute_difference_in_changes_between_members_as_percent_of_their_mean_size": 10.8}, "PBEsol against r²SCAN": {"on_each_member's_sign": {"agree": 7, "disagree": 0}, "on_each_pair's_order": {"agree": 18, "disagree": 0, "too_close_to_tell": 3}, "mean_difference": 0.39, "mean_absolute_difference_as_percent_of_the_mean_size": 7.7, "mean_absolute_difference_in_changes_between_members_as_percent_of_their_mean_size": 10.8}}}, {"quantity": "O 1s binding energy from the Fermi level, in eV", "methods_and_checks": ["Plane-wave PAW DFT in VASP 6.6.1, as the difference of total energies with and without a core hole, corrected on a surface for the hole's periodic images. Each functional takes the same structure, which r²SCAN+rVV10 in our DFT code relaxed, mostly from a learned potential's proposal. Each element's binding energies are tied to one measured line, so the functionals' agreement on their size shows little, and it's their changes between members that test them. The runs have a frozen core, and on our test molecules r²SCAN's 2p shifts of Al, Si, P and S were on average 6 to 7% larger than all-electron PySCF's, by up to 0.6 eV, and some metals' were off by as large a share or more. A small shift whose initial- and final-state parts nearly cancel can be off by a larger one. A member with unlike atoms of an element gives the sort that its note names. Unless the quantity names an element, that atom can be of another element from one member to the next, as the one that binds comes first. Outside metals each face has its own zero, its vacuum level, so a change of binding energy between faces includes that of their potentials, and spectra wouldn't show it as it stands. Members can differ in their site and coverage, and their own records have the known errors."], "members": [{"member": "bare Co(0001)", "note": "1s of O in CO, bonded to C; its sort is unchecked against measurements", "r²SCAN": 530.76, "RPBE": 530.72, "PBEsol": 530.78}, {"member": "bare Cu(111)", "note": "1s of O in CO, bonded to C; its sort is unchecked against measurements", "r²SCAN": 531.41, "RPBE": 531.4, "PBEsol": 531.49}, {"member": "bare Mo(110)", "note": "1s of O in CO, bonded to C, and to Mo of the surface; its sort is unchecked against measurements", "r²SCAN": 530.94, "RPBE": 530.97, "PBEsol": 531.1}, {"member": "bare Ru(0001)", "note": "1s of O in CO, bonded to C; its sort is unchecked against measurements", "r²SCAN": 531.72, "RPBE": 531.7, "PBEsol": 531.76}, {"member": "bare Rh(111)", "note": "1s of O in CO, bonded to C; its sort is unchecked against measurements", "r²SCAN": 530.31, "RPBE": 530.35, "PBEsol": 530.42}, {"member": "bare W(110)", "note": "1s of O in CO, bonded to C, and to 2 W of the surface; its sort is unchecked against measurements", "r²SCAN": 531.7, "RPBE": 531.73, "PBEsol": 531.89}, {"member": "bare Ir(111)", "note": "1s of O in CO, bonded to C; its sort is unchecked against measurements", "r²SCAN": 532.13, "RPBE": 532.09, "PBEsol": 532.16}], "agreement": {"margin": 0.1, "all methods": {"on_each_member's_sign": {"agree": 7, "disagree": 0}, "on_each_pair's_order": {"agree": 20, "disagree": 0, "too_close_to_tell": 1}}, "RPBE against r²SCAN": {"on_each_member's_sign": {"agree": 7, "disagree": 0}, "on_each_pair's_order": {"agree": 20, "disagree": 0, "too_close_to_tell": 1}, "mean_difference": -0.00143, "mean_absolute_difference_as_percent_of_the_mean_size": 0.0, "mean_absolute_difference_in_changes_between_members_as_percent_of_their_mean_size": 5.3}, "PBEsol against r²SCAN": {"on_each_member's_sign": {"agree": 7, "disagree": 0}, "on_each_pair's_order": {"agree": 20, "disagree": 0, "too_close_to_tell": 1}, "mean_difference": 0.09, "mean_absolute_difference_as_percent_of_the_mean_size": 0.0, "mean_absolute_difference_in_changes_between_members_as_percent_of_their_mean_size": 10.3}}}, {"quantity": "shift from free COS's O bonded to C, in eV", "methods_and_checks": ["Plane-wave PAW DFT in VASP 6.6.1, as the difference of total energies with and without a core hole, corrected on a surface for the hole's periodic images. Each functional takes the same structure, which r²SCAN+rVV10 in our DFT code relaxed, mostly from a learned potential's proposal. Each element's binding energies are tied to one measured line, so the functionals' agreement on their size shows little, and it's their changes between members that test them. The runs have a frozen core, and on our test molecules r²SCAN's 2p shifts of Al, Si, P and S were on average 6 to 7% larger than all-electron PySCF's, by up to 0.6 eV, and some metals' were off by as large a share or more. A small shift whose initial- and final-state parts nearly cancel can be off by a larger one. A member with unlike atoms of an element gives the sort that its note names. Unless the quantity names an element, that atom can be of another element from one member to the next, as the one that binds comes first. Outside metals each face has its own zero, its vacuum level, so a change of binding energy between faces includes that of their potentials, and spectra wouldn't show it as it stands. Members can differ in their site and coverage, and their own records have the known errors."], "members": [{"member": "bare Co(0001)", "note": "1s of O in CO, bonded to C; counted from free COS's O bonded to C; its sort is unchecked against measurements", "r²SCAN": -4.65, "RPBE": -4.77, "PBEsol": -4.53}, {"member": "bare Cu(111)", "note": "1s of O in CO, bonded to C; counted from free COS's O bonded to C; its sort is unchecked against measurements", "r²SCAN": -4.17, "RPBE": -4.27, "PBEsol": -4.01}, {"member": "bare Mo(110)", "note": "1s of O in CO, bonded to C, and to Mo of the surface; counted from free COS's O bonded to C; its sort is unchecked against measurements", "r²SCAN": -4.85, "RPBE": -4.86, "PBEsol": -4.58}, {"member": "bare Ru(0001)", "note": "1s of O in CO, bonded to C; counted from free COS's O bonded to C; its sort is unchecked against measurements", "r²SCAN": -3.66, "RPBE": -3.71, "PBEsol": -3.48}, {"member": "bare Rh(111)", "note": "1s of O in CO, bonded to C; counted from free COS's O bonded to C; its sort is unchecked against measurements", "r²SCAN": -4.98, "RPBE": -4.96, "PBEsol": -4.71}, {"member": "bare W(110)", "note": "1s of O in CO, bonded to C, and to 2 W of the surface; counted from free COS's O bonded to C; its sort is unchecked against measurements", "r²SCAN": -3.81, "RPBE": -3.87, "PBEsol": -3.61}, {"member": "bare Ir(111)", "note": "1s of O in CO, bonded to C; counted from free COS's O bonded to C; its sort is unchecked against measurements", "r²SCAN": -2.74, "RPBE": -2.83, "PBEsol": -2.61}], "agreement": {"margin": 0.1, "all methods": {"on_each_member's_sign": {"agree": 7, "disagree": 0}, "on_each_pair's_order": {"agree": 19, "disagree": 0, "too_close_to_tell": 2}}, "RPBE against r²SCAN": {"on_each_member's_sign": {"agree": 7, "disagree": 0}, "on_each_pair's_order": {"agree": 19, "disagree": 0, "too_close_to_tell": 2}, "mean_difference": -0.0586, "mean_absolute_difference_as_percent_of_the_mean_size": 1.6, "mean_absolute_difference_in_changes_between_members_as_percent_of_their_mean_size": 6.4}, "PBEsol against r²SCAN": {"on_each_member's_sign": {"agree": 7, "disagree": 0}, "on_each_pair's_order": {"agree": 20, "disagree": 0, "too_close_to_tell": 1}, "mean_difference": 0.19, "mean_absolute_difference_as_percent_of_the_mean_size": 4.6, "mean_absolute_difference_in_changes_between_members_as_percent_of_their_mean_size": 7.7}}}, {"quantity": "shift from the substrate's own line, of a surface atom that the species has changed, in eV", "methods_and_checks": ["Plane-wave PAW DFT in VASP 6.6.1, as the difference of total energies with and without a core hole, corrected on a surface for the hole's periodic images. Each functional takes the same structure, which r²SCAN+rVV10 in our DFT code relaxed, mostly from a learned potential's proposal. Each element's binding energies are tied to one measured line, so the functionals' agreement on their size shows little, and it's their changes between members that test them. The runs have a frozen core, and on our test molecules r²SCAN's 2p shifts of Al, Si, P and S were on average 6 to 7% larger than all-electron PySCF's, by up to 0.6 eV, and some metals' were off by as large a share or more. A small shift whose initial- and final-state parts nearly cancel can be off by a larger one. A member with unlike atoms of an element gives the sort that its note names. Unless the quantity names an element, that atom can be of another element from one member to the next, as the one that binds comes first. Outside metals each face has its own zero, its vacuum level, so a change of binding energy between faces includes that of their potentials, and spectra wouldn't show it as it stands. Members can differ in their site and coverage, and their own records have the known errors."], "members": [{"member": "bare Co(0001)", "note": "2p3/2 of surface Co bonded to 9 Co, and to C of the species; its own record has a doubt; its sort is unchecked against measurements", "r²SCAN": -0.09, "RPBE": -0.12, "PBEsol": -0.14}, {"member": "bare Cu(111)", "note": "2p3/2 of surface Cu bonded to 9 Cu, and to C of the species; its sort is unchecked against measurements", "r²SCAN": 0.24, "RPBE": 0.23, "PBEsol": 0.23}, {"member": "bare Mo(110)", "note": "3d5/2 of surface Mo bonded to 10 Mo, and to C of the species; its sort is unchecked against measurements", "r²SCAN": -0.14, "RPBE": -0.16, "PBEsol": -0.17}, {"member": "bare Ru(0001)", "note": "3d5/2 of surface Ru bonded to 9 Ru, and to C of the species; its sort is unchecked against measurements", "r²SCAN": -0.06, "RPBE": -0.07, "PBEsol": -0.09}, {"member": "bare Rh(111)", "note": "3d5/2 of surface Rh bonded to 9 Rh, and to C of the species; its sort is unchecked against measurements", "r²SCAN": -0.32, "RPBE": -0.32, "PBEsol": -0.33}, {"member": "bare W(110)", "note": "4f7/2 of surface W bonded to 10 W, and to C of the species; its sort is unchecked against measurements", "r²SCAN": -0.2, "RPBE": -0.19, "PBEsol": -0.19}, {"member": "bare Ir(111)", "note": "4f7/2 of surface Ir bonded to 9 Ir, and to C of the species; its sort is unchecked against measurements", "r²SCAN": 0.25, "RPBE": 0.21, "PBEsol": 0.19}], "agreement": {"margin": 0.1, "all methods": {"on_each_member's_sign": {"agree": 5, "disagree": 0, "too_close_to_tell": 2}, "on_each_pair's_order": {"agree": 14, "disagree": 0, "too_close_to_tell": 7}}, "RPBE against r²SCAN": {"on_each_member's_sign": {"agree": 5, "disagree": 0, "too_close_to_tell": 2}, "on_each_pair's_order": {"agree": 15, "disagree": 0, "too_close_to_tell": 6}, "mean_difference": -0.0143, "mean_absolute_difference_as_percent_of_the_mean_size": 9.2, "mean_absolute_difference_in_changes_between_members_as_percent_of_their_mean_size": 8.2}, "PBEsol against r²SCAN": {"on_each_member's_sign": {"agree": 5, "disagree": 0, "too_close_to_tell": 2}, "on_each_pair's_order": {"agree": 14, "disagree": 0, "too_close_to_tell": 7}, "mean_difference": -0.0257, "mean_absolute_difference_as_percent_of_the_mean_size": 15.4, "mean_absolute_difference_in_changes_between_members_as_percent_of_their_mean_size": 11.6}}}]}